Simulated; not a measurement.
{"formula": "K3Ta3Si2O13", "space_group": "P-62m", "property": "spin–orbit splittings at the band edges", "method": {"name": "r²SCAN with spin–orbit coupling", "program": "dft", "known_error": "In our tests on 11 semiconductors with no atom heavier than tellurium, r²SCAN's split-off energies were typically 5% under the measured ones (in Carrier and Wei, arXiv:cond-mat/0403409), while its gaps are usually too narrow, and its spin splittings have had only one test against measurement (Sakano et al., arXiv:1205.3005)."}, "notes": ["The bands, and so the gap, were made self-consistent with spin–orbit coupling, with no atom moved.", "The remaining notes are on the crystal's structure and ground state.", "A real form can lie above another if it is made at high pressure or temperature. DFT can also misrank two forms, as r²SCAN puts rutile above anatase, and hcp Co above bcc.", "In a wide-gap oxide of Ti, V, Nb, Ta, Mo or W, the gap in r²SCAN is typically 0 to 15% below the measured edge of absorption, by our tests."], "values": {"r²SCAN_gap_without_the_coupling_eV": 3.59, "r²SCAN_gap_with_the_coupling_eV": 3.55, "valence_top_at": "Γ", "conduction_bottom_at": "Γ", "valence_spin_splitting_meV": 0, "valence_spin_splitting_coefficient_α_eV_Å": "under 0.05", "conduction_spin_splitting_meV": 0, "conduction_spin_splitting_coefficient_α_eV_Å": "under 0.05"}, "measured": ["Measured on K3Ta3Si2O13 (phase not stated): band gap 4.1 eV (powder)."], "structure": {"cell": {"a": 9.103, "c": 7.784}, "sites": [["K", "3f", 0.3953, 0, 0], ["K", "3g", 0.4015, 0, 0.5], ["Ta", "6i", 0.7629, 0, 0.2501], ["Si", "4h", "1/3", "2/3", 0.2109], ["O", "2c", "1/3", "2/3", 0], ["O", "3f", 0.7262, 0, 0], ["O", "3g", 0.7728, 0, 0.5], ["O", "6i", 0.1767, 0, 0.2314], ["O", "12l", 0.1808, 0.6948, 0.2733]], "relaxed_in": "r²SCAN", "starting_structure": "a measured one from the Crystallography Open Database"}, "ground_state": {"method": "r²SCAN", "program": "dft", "energy_above_hull_meV_per_atom": 6, "magnetic_order": "none"}, "notes_on_the_results": {"notes": ["Without the coupling, the conduction edge at Γ has three levels within 257 meV. With it, the second pair of levels there lies 154 meV higher than the first, and the third 384 meV higher. The closest fit to one threefold level has a split-off energy of 253 meV, with the reverse of the coupling's sign in p orbitals. That doesn't count as a value, since the fit misses one of the levels by 30 meV.", "Without the coupling, the valence edge isn't a threefold level that lies clear of the other bands, so it gets no split-off energy.", "Spins at the valence edge: the band's two branches lie within 1 meV of each other. Near Γ they have no splitting that is linear in k, or one with a coefficient under 0.05 eV Å.", "Spins at the conduction edge: the band's two branches lie within 1 meV of each other. Near Γ they have no splitting that is linear in k, or one with a coefficient under 0.05 eV Å.", "The remaining notes are on the crystal's structure and ground state.", "The crystal lies 6 meV per atom above another structure of this formula, one built by analogy with a form of K₃U₃Si₂O₁₃, in space group P31c."]}, "run_times": {"this_property": ["r²SCAN+SOC single point with band energies (42 atoms, 3×3×3 k-mesh, with a search for the band edges over many further k-points): 2.0 min on 16 vCPUs (AMD EPYC)."]}}